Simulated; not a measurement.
{"material": "amorphous Si₅₀K₃₀B₂₀ oxide", "nominal_atomic_percent": {"B": 8.16, "K": 12.24, "O": 59.18, "Si": 20.41}, "how_its_cells_were_made": "The learned potential PET-MAD-S 1.6 cooled 6 melts of about 98 atoms (starting temperature 3900 to 4500 K) at 110 to 120 K/ps, with its pressure corrected to DFT's, to 45% of their starting temperature, and then to 300 K in a few ps. VASP, in r²SCAN+rVV10 without spin, then relaxed each glass's atoms and volume at 0 K. Springs kept the hot anions from pairing. So fast a quench leaves more disorder than a real glass has, and the composition may really crystallise or unmix.", "caution": "Some of these results are doubtful; see the notes after them.", "cell": "Number 4 of 6. One cell's values scatter about the glass's.", "atoms_in_the_cell": {"B": 8, "K": 12, "O": 58, "Si": 20}, "structure": {"method": "A learned potential's quench, last relaxed in r²SCAN+rVV10 by our DFT code.", "cubic_cell_side_angstrom": 12.107, "positions_angstrom": {"B": [[6.76, 8.39, 1.19], [2.54, 4.8, 3.78], [11.84, 3.57, 9.38], [8.87, 2.21, 1.75], [9.52, 3.61, 3.86], [3.39, 6.36, 10.43], [7.46, 2.6, 4.56], [3.12, 6.15, 5.69]], "K": [[10.89, 2.01, 6.27], [6.36, 4.85, 0.55], [0.69, 8.7, 11.31], [4.01, 8.86, 0.02], [11.73, 5.61, 6.35], [4.28, 8.24, 3.31], [8.65, 2.38, 10.41], [1.96, 4.45, 0.12], [11.87, 1.21, 12.07], [0.25, 9.76, 4.13], [6.52, 5.4, 5.94], [9.53, 11.12, 0.34]], "O": [[2.44, 6.63, 6.78], [4.19, 1.4, 9.04], [8.12, 3.74, 4.28], [6.81, 9.34, 2.25], [10.16, 11.24, 7.51], [6.03, 0.2, 5.66], [2.26, 9.48, 2.12], [2.75, 4.46, 2.62], [1.76, 0.47, 10.01], [11.31, 3.7, 8.25], [0.23, 3.42, 10.53], [7.41, 11.54, 3.5], [3.6, 6.88, 9.14], [0.02, 8.74, 6.43], [3.35, 9.02, 7.66], [4.89, 11.02, 2.83], [9.35, 1.58, 0.7], [10.48, 4.03, 4.63], [2.53, 0.06, 2.27], [4.94, 1.37, 1.97], [9.65, 2.97, 2.62], [0.09, 0.36, 8.04], [3.78, 3.97, 8.29], [4.4, 2.19, 6.53], [4.17, 5.19, 10.64], [8.8, 8.91, 7.27], [5.57, 3.11, 9.99], [2.05, 2.0, 7.76], [6.07, 5.29, 8.65], [8.2, 1.46, 4.94], [6.09, 2.61, 4.66], [2.6, 6.86, 11.35], [10.54, 11.96, 10.14], [4.29, 6.43, 5.2], [8.37, 10.99, 5.73], [11.9, 9.97, 8.94], [3.92, 0.96, 4.3], [8.32, 6.56, 8.36], [2.56, 11.52, 7.68], [6.45, 9.91, 10.23], [2.2, 11.03, 12.08], [2.23, 5.19, 4.98], [8.82, 8.67, 9.9], [7.65, 8.76, 0.14], [6.72, 11.78, 1.06], [6.36, 0.43, 9.85], [7.72, 11.12, 8.26], [1.2, 7.86, 8.7], [7.45, 2.14, 2.05], [3.39, 10.5, 9.94], [7.96, 4.95, 10.56], [6.63, 7.28, 10.23], [6.18, 1.9, 11.84], [5.16, 10.84, 8.09], [5.93, 7.4, 1.2], [4.09, 0.65, 11.34], [10.78, 7.62, 8.46], [0.12, 11.09, 1.62]], "Si": [[8.77, 10.53, 7.22], [1.63, 0.57, 8.38], [1.69, 10.87, 1.58], [6.45, 10.88, 2.39], [4.01, 0.33, 2.8], [2.66, 7.6, 8.06], [9.2, 7.91, 8.5], [4.9, 4.42, 9.39], [6.37, 1.29, 1.17], [5.08, 1.48, 5.29], [3.63, 2.39, 7.92], [7.37, 8.64, 10.66], [7.32, 5.93, 9.54], [6.38, 11.11, 9.13], [7.5, 12.1, 4.99], [12.03, 8.62, 7.98], [11.15, 11.43, 8.81], [5.25, 1.51, 10.43], [2.9, 11.78, 10.86], [3.61, 10.46, 8.31]]}}, "density": {"method": "The volume that VASP's r²SCAN+rVV10 gave after the learned potential's quench.", "known_error": "It was 4% from the measured density (root mean square) in 45 oxide glasses and dense films.", "caution": "Some of these results are doubtful; see the notes after them.", "g_per_cm3": 1.91, "notes_on_the_results": {"caution": ["In this cell, 12% of the volume lies over 2.2 Å from any atom, where another cell of this glass has 3%. Such holes can put the density, the conductivity and the dielectric constants far under a dense film's."]}}, "thermal_conductivity": {"method": "Calculated by the harmonic theory of Allen and Feldman, in r²SCAN+rVV10 without spin, by our plane-wave PAW DFT code. That relaxed the cell's atoms again at its volume, to 0.003 eV/Å, and found its force constants by perturbation theory, at 500 eV and Γ. They were interpolated to 4×4×4 wavevectors, with the long-ranged forces of the Born charges. A mode's diffusivity sums its couplings to the others by the heat flux, and we gave that sum's delta function a Gaussian's standard deviation of 1.4 meV, which is four spacings of the lower half of the modes. The modes have Bose–Einstein statistics, and the structure is frozen at every temperature. Anharmonicity, the long free paths of sound waves, any electrons' heat and a film's interfaces are left out.", "known_error": "It usually reads low, and it failed its check on films. For about 55 bulk oxide glasses at room temperature, it gave a median 0.8 of the measured value, and 0.65 to 1.1 for eight in ten. About a quarter of those were measured as diffusivities, which we multiplied by our own heat capacities. For 19 oxide and nitride films the median was 0.8 too, but that range was 0.5 to 1.6, and it predicted the changes between one laboratory's films no better than assuming none. In–Zn and In–Ga–Zn oxides read 0.45 to 0.75, and no oxide of Hf or Zr could be checked. Other temperatures are nearly unchecked, and the cold values can be much lower still, as Si₃N₄'s was at 100 K.", "cautions": ["Some of these results are doubtful; see the notes after them."], "at_300_k_w_per_m_k": 0.454, "along_x_y_and_z_at_300_k_w_per_m_k": [0.469, 0.412, 0.482], "by_temperature_w_per_m_k": {"100 K": 0.271, "150 K": 0.341, "200 K": 0.39, "250 K": 0.427, "300 K": 0.454, "400 K": 0.493, "500 K": 0.519, "600 K": 0.535}, "notes_on_the_results": {"cautions": ["In this cell, some interpolated modes away from Γ are imaginary, and are left out."]}}, "dielectric_response": {"method": "Perturbation theory in r²SCAN+rVV10 by our DFT code, on a shifted 2×2×2 mesh, with the ions' part from the harmonic modes at Γ. One soft mode can dominate that part in a cell.", "known_error": "These weren't themselves checked against measurements. In 356 oxide cells both constants were a median 2% above those of a method in VASP, whose static constant erred by about 25% against measured oxides. That one was 1.6 to 1.8 times too high for five of nine films with much La or Zr, and only 0.4 to 0.6 of the four highest measured constants, those of Nb₂O₅, SrTa₂O₆, LaLuO₃ and a bismuth borate.", "electronic_dielectric_constant": 1.99, "static_dielectric_constant": 5.03, "mean_born_charges_e": {"B": 1.81, "K": 1.15, "O": -1.52, "Si": 2.99}}, "notes_on_the_results": {"caution": ["In this cell, as last relaxed in r²SCAN+rVV10 by our DFT code, boron has only two neighbours within 2 Å at 2 of 8 sites. The learned potential's fast quench often leaves such atoms, which a real glass needn't have. In r²SCAN+rVV10, cells with them typically have a harmonic mode at 1,800 to 2,100 cm⁻¹, which cells without them lack."]}, "run_times": ["r²SCAN+rVV10 relaxation, perturbation theory with a field and Allen–Feldman sums in our DFT code (98 atoms): 667 s on 16 vCPUs (AMD EPYC)."]}